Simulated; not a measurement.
{"formula": "Ba2ZnGe2O7", "space_group": "P-42_1m", "property": "electronic permittivity and Born charges", "method": {"name": "HSE06 perturbation theory, with the ions held, on the structure from r²SCAN", "program": "dft", "known_error": "In our tests of HSE06 on 19 crystals without moments, the electronic permittivity was typically 2% from the measured one, and at worst 35% too low."}, "notes": ["The indices and the reflectance, at normal incidence, hold well below the gap and above the vibrations, and the polarisability is by Clausius and Mossotti's relation. A single permittivity is a mean over directions, and the single index and the reflectance follow from the mean electronic permittivity. The principal indices are listed lowest first, and the birefringence is their spread.", "Tensors have x along a and y in the plane of a and b, and a Born tensor is that of the atom at its site's listed position, with a row for each direction of the field. An element's sites are numbered in the structure's order.", "The structure's stability wasn't tested in HSE06.", "The remaining notes are on the crystal's structure and ground state.", "The gap in r²SCAN is typically 20 to 30% too narrow, by our tests."], "structure": {"cell": {"a": 8.364, "c": 5.575}, "sites": [["Ba", "4e", 0.1652, 0.6652, 0.4923], ["Zn", "2a", 0, 0, 0], ["Ge", "4e", 0.3587, 0.8587, 0.0387], ["O", "2c", 0, 0.5, 0.842], ["O", "4e", 0.3614, 0.8614, 0.7295], ["O", "8f", 0.0798, 0.183, 0.8134]], "relaxed_in": "r²SCAN", "starting_structure": "a calculated one from the Materials Project"}, "values": {"electronic_permittivity": 2.98, "refractive_index": 1.73, "principal_refractive_indices": [1.723, 1.723, 1.736], "birefringence": 0.013, "reflectance_below_the_gap": 0.071, "electronic_polarisability_Å3_per_formula_unit": 18.5, "electronic_permittivity_tensor": [[2.97, 0, 0], [0, 2.97, 0], [0, 0, 3.02]], "born_charges_e": [{"site": "Ba", "mean": 2.64, "tensor": [[2.54, 0.36, -0.12], [0.36, 2.54, -0.12], [-0.01, -0.01, 2.85]]}, {"site": "Zn", "mean": 2.11, "tensor": [[2.43, -0.02, 0], [0.02, 2.43, 0], [0, 0, 1.48]]}, {"site": "Ge", "mean": 3.02, "tensor": [[3.02, 0.09, 0.02], [0.09, 3.02, 0.02], [-0.01, -0.01, 3.02]]}, {"site": "O1", "mean": -2.08, "tensor": [[-2.24, 0.83, 0], [0.83, -2.24, 0], [0, 0, -1.74]]}, {"site": "O2", "mean": -1.88, "tensor": [[-1.65, -0.15, -0.05], [-0.15, -1.65, -0.05], [-0.01, -0.01, -2.35]]}, {"site": "O3", "mean": -1.9, "tensor": [[-1.74, -0.21, 0.12], [-0.29, -2.26, -0.08], [0.11, 0.02, -1.69]]}]}, "measured": ["Measured: refractive index 1.764 (at 589 nm, greatest principal value)."], "ground_state": {"method": "r²SCAN", "program": "dft", "energy_above_hull_meV_per_atom": 0, "magnetic_order": "none"}, "run_times": {"this_property": ["HSE06 single point (24 atoms, 8 k-points): 34 s on 16 vCPUs (AMD EPYC).", "HSE06 DFPT permittivity and Born charges with their ground state (24 atoms, 8 k-points): 3.4 min on 16 vCPUs (AMD EPYC).", "Together these used 64 vCPU-minutes."]}}